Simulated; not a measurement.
{"formula": "LiZnAsO4", "space_group": "R3", "property": "band gap", "method": {"name": "HSE06, without phonons or spin–orbit coupling, but for the values that name the coupling", "program": "dft", "known_error": "In our tests on crystals other than halides to which it gave 4 to 6 eV, HSE06 missed 14 measured band gaps by 0.4 eV on average, nearly always too narrow, and 28 edges of absorption by as much, either way."}, "values": {"band_gap_eV": 5.19, "gap_type": "direct", "valence_top_at": "Γ", "conduction_bottom_at": "Γ", "least_direct_gap_eV": 5.19, "band_gap_with_spin_orbit_eV": 5.18}, "structure": {"cell": {"a": 14.057, "c": 9.365}, "sites": [["Li", "9b", 0.0174, 0.2081, 0], ["Li", "9b", 0.1422, 0.6886, 0.1654], ["Zn", "9b", 0.0211, 0.2138, 0.331], ["Zn", "9b", 0.1416, 0.686, 0.4968], ["As", "9b", 0.0166, 0.2137, 0.6663], ["As", "9b", 0.1369, 0.6832, 0.8326], ["O", "9b", 0.0054, 0.3277, 0.6658], ["O", "9b", 0.01, 0.6677, 0.8353], ["O", "9b", 0.0801, 0.2072, 0.8155], ["O", "9b", 0.0837, 0.2102, 0.5178], ["O", "9b", 0.1016, 0.2125, 0.1642], ["O", "9b", 0.2052, 0.7486, 0.6825], ["O", "9b", 0.2076, 0.7506, 0.9804], ["O", "9b", 0.2169, 0.1127, 0.6644]], "relaxed_in": "r²SCAN", "starting_structure": "a calculated one from the Materials Project"}, "ground_state": {"method": "r²SCAN", "program": "dft", "energy_above_hull_meV_per_atom": 0, "band_gap_eV": 3.86, "magnetic_order": "none"}, "notes_on_the_results": {"notes": ["The gap with spin–orbit coupling is HSE06's, less the 0.01 eV that the coupling takes from the gap in r²SCAN on this structure."]}, "run_times": {"this_property": ["HSE06 single point with band energies (42 atoms, 3×3×3 k-mesh, bands at 3 k-points): 1.8 min on 16 vCPUs (AMD EPYC).", "r²SCAN+SOC single point with band energies (42 atoms, 3×3×3 k-mesh, with a search for the band edges over many further k-points): 2.0 min on 16 vCPUs (AMD EPYC).", "Together these used 61 vCPU-minutes.", "Of these, the runs added for a study of the band edges with spin–orbit coupling (methods run: r²SCAN+SOC) used 32 vCPU-minutes.", "A calculation may also rest on runs that weren't added for it."]}}